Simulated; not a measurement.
{"formula": "LaScAu4Al2", "space_group": "R-3m", "property": "Bader charges", "method": {"name": "r²SCAN, with Bader's analysis of the density", "program": "our DFT code", "known_error": "In our tests on over 100 crystals, our DFT code's and VASP's mean charges of an element differed by 0.01 e in the median, and by about 0.3 e at most, in perchlorates, where our DFT code's match a calculation with all the electrons."}, "notes": ["Sites are numbered by element in the order of the structure's list, and are given only where an element's atoms differ by 0.05 e or more.", "A Bader charge is not an oxidation state: in a salt it's usually smaller, and in an alloy it also counts how the atoms share the space.", "Our own script averages the atoms' charges, and gives any maximum of the density on a bond between two like atoms of a non-metal or metalloid to those atoms.", "Electrons between the atoms, as in an electride, count as an atom's unless the density has a maximum there.", "The values leave out spin–orbit coupling."], "values": {"mean_charges_e": {"La": 1.66, "Sc": 1.65, "Au": -1.57, "Al": 1.48}, "charges_of_unlike_sites_e": {"Au1": -1.59, "Au2": -1.54}, "mean_basin_volumes_Å3": {"La": 21.8, "Sc": 10.1, "Au": 27.1, "Al": 10.1}}, "structure": {"cell": {"a": 4.526, "c": 27.171}, "sites": [["La", "3a", 0, 0, 0], ["Sc", "3b", 0, 0, 0.5], ["Au", "6c", 0, 0, 0.1244], ["Au", "6c", 0, 0, 0.3979], ["Al", "6c", 0, 0, 0.2358]], "relaxed_in": "r²SCAN", "starting_structure": "a calculated one from the Alexandria database"}, "ground_state": {"method": "r²SCAN", "program": "our DFT code", "energy_above_hull_meV_per_atom": 101, "magnetic_order": "none"}, "run_times": {"this_property": ["Our DFT code, r²SCAN single point with Bader charges (8 atoms, 722 k-points): 35 s on 4 vCPUs (Intel Xeon)."]}}